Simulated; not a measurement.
{"formula": "Pr4(SeO3)2(SeO4)F6", "space_group": "C2/c", "property": "band gap", "method": {"name": "HSE06, without phonons or spin–orbit coupling", "program": "our DFT code", "known_error": "In our tests on crystals other than halides to which it gave 4 to 6 eV, HSE06 missed 14 measured band gaps by 0.4 eV on average, nearly always too narrow, and 28 edges of absorption by as much, either way."}, "notes": ["HSE06's band edges were sought on its k-mesh, at points where the ground state's bands lie at or near their edges, and where its own levels pointed to a narrower gap. So a place that symmetry doesn't fix is usually taken from those bands, and is only rough.", "Real 4f levels can lie within the gap, and absorb light below it.", "Coordinates of k are in the reciprocal axes of the conventional cell.", "The remaining notes are on the crystal's structure and ground state.", "Pr is calculated as trivalent, with its 4f electrons held in the core, so their moment and levels are left out. Its PAW file is pslibrary's, regenerated with an added f projector that was set by agreement with VASP.", "Pr's filled 4f level can really lie above the anions' bands, and narrow the gap greatly. Pr₂O₃'s measured optical gap is 3.9 eV (quoted by Boust et al., arXiv:2110.00400), while in our test HSE06 gave 5.3 with Pr's 4f shell frozen."], "values": {"band_gap_eV": 5.87, "gap_type": "indirect", "valence_top_at": "Γ", "conduction_bottom_at": "zone-boundary point k = (0.5, 0.5, 0)", "least_direct_gap_eV": 5.92, "least_direct_gap_at": "near k = (0, 0.44, 0)"}, "structure": {"cell": {"a": 22.363, "b": 7.135, "c": 8.403, "beta": 99.64}, "sites": [["Pr", "8f", 0.1295, 0.0823, 0.0276], ["Pr", "8f", 0.2126, 0.4326, 0.6676], ["Se", "4e", 0, 0.8944, 0.25], ["Se", "8f", 0.0929, 0.4245, 0.3588], ["O", "8f", 0.0203, 0.224, 0.9176], ["O", "8f", 0.0607, 0.0241, 0.2412], ["O", "8f", 0.1182, 0.3582, 0.1893], ["O", "8f", 0.1263, 0.2684, 0.5024], ["O", "8f", 0.1445, 0.3945, 0.8961], ["F", "8f", 0.1789, 0.0321, 0.7961], ["F", "8f", 0.2242, 0.2403, 0.1294], ["F", "8f", 0.2445, 0.1048, 0.5812]], "relaxed_in": "r²SCAN", "starting_structure": "a measured one from the Crystallography Open Database"}, "ground_state": {"method": "r²SCAN", "program": "our DFT code", "energy_above_hull_meV_per_atom": 0, "band_gap_eV": 4.8, "magnetic_order_without_4f_moments": "none"}, "run_times": {"this_property": ["Our DFT code, HSE06 single point with band energies (46 atoms, 9 k-points, bands at 6 k-points): 12 min on 16 vCPUs (AMD EPYC)."]}}